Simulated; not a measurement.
{"formula": "Y3In", "space_group": "P6_3/mmc", "property": "plasma frequency and Fermi velocity", "method": {"name": "r²SCAN", "program": "The DFT code and BoltzTraP2 26.3.1", "known_error": "In our tests on 28 metals, its plasma frequencies missed the measured ones by 13% in the median and were mostly too high, most of all in the magnets Fe and FeSn, at 1.7 and 2.6 times the measured."}, "notes": ["BoltzTraP2 interpolated the bands from 216 irreducible k-points. The sums over the Fermi surface are at 300 K, without spin–orbit coupling. The plasma frequency is Drude's, unscreened. All electrons are taken to have one mean free path λ, which isn't calculated. Correlations that make electrons heavier are left out.", "These are the figures of the magnetic order that is given, and can change much with that order.", "The remaining notes are on the crystal's structure and ground state.", "r²SCAN can give a metal moments that are too large, or that the real one lacks, and can choose the wrong order."], "caution": "The crystal's structure or ground state is in some doubt; see the notes after the results.", "values": {"plasma_frequency_eV": 2.31, "rms_fermi_velocity_1e5_m_per_s": 2.84, "resistivity_times_mean_free_path_1e-16_ohm_m2": 28.9, "lowest_plasma_frequency_eV": 2.22, "highest_plasma_frequency_eV": 2.49, "resistivity_times_mean_free_path_along_best_axis_1e-16_ohm_m2": 26.4, "resistivity_times_mean_free_path_along_worst_axis_1e-16_ohm_m2": 30.2, "spin_polarisation_of_current_percent": 40}, "structure": {"cell": {"a": 6.908, "c": 5.647}, "sites": [["Y", "6h", 0.8287, 0.6574, 0.25], ["In", "2c", "1/3", "2/3", 0.25]], "relaxed_in": "r²SCAN", "starting_structure": "a calculated one from the Materials Project"}, "ground_state": {"method": "r²SCAN", "program": "dft", "energy_above_hull_meV_per_atom": 20, "magnetic_order": "ferromagnetic"}, "notes_on_the_results": {"notes": ["The plasma frequency is 2.22 eV in the ab plane and 2.49 along c, with a root mean square of 2.31.", "The resistivity times λ is 30.2 × 10⁻¹⁶ Ω m² in the ab plane and 26.4 along c, with a harmonic mean of 28.9.", "The mean plasma frequency is 1.94 eV for the majority spin and 1.26 eV for the minority spin, which add in squares. In these sums the two spins have 0.59 and 0.15 states per eV and atom, with root-mean-square velocities of 2.65 and 3.49 × 10⁵ m/s. With one relaxation time, the current's spin polarisation is 40%, in favour of the majority spin.", "The remaining notes are on the crystal's structure and ground state.", "Learned potentials relaxed some other structures of this formula and put them higher, and DFT didn't calculate them, so one may still be lower."]}, "run_times": {"this_property": ["r²SCAN single point with band energies, 5 runs (8 atoms, 576 k-points, spin-polarised): from 14 s (bands at 40 k-points) to 28 s (bands at 320 k-points) on 16 vCPUs (AMD EPYC), summing to 1.7 min.", "BoltzTraP2, band interpolation and Boltzmann transport, 3 runs (8 atoms, 13 bands): from 6 s (98 irreducible k-points) to 8 s (40 irreducible k-points) on 4 vCPUs (Intel Xeon), summing to 21 s.", "Together these used 29 vCPU-minutes."]}}